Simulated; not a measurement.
{"formula": "Pd4Si", "space_group": "Fdd2", "property": "relaxed structure and formation energy", "method": {"name": "r²SCAN", "program": "dft", "known_error": "On alloys and other crystals with few anions or none in our tests, it missed measured formation enthalpies by 0.05 eV per atom and volumes by 1.5% on average. Its competing phases and elements may have used any of our builds. Put on one zero, their energies agreed within 0.13 meV per atom in nine of ten, but about one magnetic run in fifty ended in another state."}, "notes": ["DFT took every step of the relaxation. No distortion of lower symmetry was looked for, except any that an order of spins or orbitals brings, so the crystal may be unstable against one.", "The hull is built from a list of measured and predicted phases of these elements, in the same method. Most of those were relaxed by a learned potential and then loosely by DFT, which in a few left the potential's cell as it was.", "In our tests the cohesive energies of 22 transition metals missed by 0.4 eV per atom on average, and a compound carries its elements' errors in proportion.", "The states at the Fermi level are averaged over about 0.1 eV.", "A label such as Pd1 counts that element's sites, in the structure's order.", "The formation energy is relative to fcc Pd (ferromagnetic in r²SCAN, unlike the real metal; the moments lower that metal by about 10 meV per Pd atom) and diamond Si."], "values": {"formation_energy_eV_per_atom": -0.41, "energy_above_hull_meV_per_atom": 83, "cohesive_energy_eV_per_atom": 4.62, "band_gap_eV": 0.0, "states_at_fermi_level_per_eV_per_atom": 0.45, "unenhanced_sommerfeld_coefficient_mJ_per_K2_per_mol_of_atoms": 1.07, "density_g_per_cm3": 9.9, "volume_Å3_per_atom": 15.22, "magnetic_order": "none", "dimensions_of_bonding": 3, "is_polar": true, "nearest_neighbours_Å": {"Pd–Si": 2.32}, "neighbours": {"Pd1": "2 Si at 2.32 and 2.53 Å and 7 Pd at 2.74 to 2.84 Å", "Pd2": "2 Si at 2.34 and 2.47 Å (107° apart) and 10 Pd at 2.74 to 3.13 Å", "Si": "8 Pd at 2.32 to 2.53 Å"}, "shortest_distances_of_other_pairs_Å": {"Si–Si": 3.87}, "lowest_mixture_of_other_formulas": [{"formula": "Pd9Si2", "space_group": "Pnma", "share_of_atoms": 0.733, "formation_energy_eV_per_atom": -0.451, "structure_is_from": "the Materials Project"}, {"formula": "Pd3Si", "space_group": "Pnma", "share_of_atoms": 0.267, "formation_energy_eV_per_atom": -0.608, "structure_is_from": "the Materials Project"}], "energy_above_that_mixture_meV_per_atom": 83}, "measured": ["Measured on Pd80Si20 (amorphous): Sommerfeld coefficient 1.29 mJ/(K²·mol of atoms) (specific heat).", "Measured on Pd80Si20 (amorphous): density 10.3 g/cm³ (298 K).", "Measured on Pd80Si20 (amorphous): density 10.25 g/cm³."], "structure": {"cell": {"a": 9.591, "b": 10.542, "c": 6.023}, "sites": [["Pd", "16b", 0.0696, 0.1157, 0], ["Pd", "16b", 0.1171, 0.1882, 0.5657], ["Si", "8a", 0, 0, 0.65]], "relaxed_in": "r²SCAN", "before_relaxation": {"source": "a calculated one from the Alexandria database", "space_group": "Fdd2", "cell": {"a": 9.508, "b": 10.793, "c": 6.091}, "sites": [["Pd", "16b", 0.0707, 0.1132, 0], ["Pd", "16b", 0.1146, 0.1889, 0.5656], ["Si", "8a", 0, 0, 0.6486]]}}, "notes_on_the_results": {"notes": ["Another structure of this formula, one from Alexandria in space group Cmmm, lies 63 meV per atom below the crystal. That structure has a formation energy of −0.472 eV per atom and 15.2 Å³ per atom, and is listed with 5 atoms in its primitive cell. On its own mesh of k-points, that structure's gap is zero in r²SCAN.", "No lower state came from starting with parallel spins."]}, "run_times": {"relaxation_and_ground_state": ["The learned potential PET-MAD, first guess at the structure, which DFT may not use (10 atoms): 16 s on 4 vCPUs (AMD EPYC).", "r²SCAN single point, 10 runs (10 atoms): from 14 s (240 k-points, light settings) to 51 s (576 k-points) on 4 vCPUs (AMD EPYC), summing to 4.7 min.", "r²SCAN relaxation, 4 runs (10 atoms): from 21 s to 26 s (both of those: 576 k-points, 5 steps) on 16 vCPUs (AMD EPYC), summing to 93 s.", "r²SCAN relaxation, 2 runs (10 atoms, 96 k-points): 12 s (2 steps) and 27 s (7 steps) on 4 vCPUs (AMD EPYC).", "r²SCAN single point with band energies (10 atoms, 7×7×7 k-mesh, bands at 258 k-points): 19 s on 16 vCPUs (AMD EPYC).", "Together these used 52 vCPU-minutes."]}}